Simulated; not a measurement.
{"formula": "Ba3Ir2O7", "space_group": "I4/mmm", "property": "optical response and colour of a metal", "method": {"name": "r²SCAN", "program": "dft", "known_error": "In our tests on 21 metals, its reflectance near 633 nm missed the measured one by 4 percentage points in the median, but by 19 to 28 in copper, TiN and AuAl₂, and in an earlier test by 38 in VN."}, "notes": ["The spectrum is that of independent particles, without local fields or spin–orbit coupling. The free electrons' damping isn't calculated, but taken as 0.1 eV. The transitions between bands are smeared by 0.1 eV, and their lifetimes, which would smooth peaks and dips, are left out.", "A reflectance is a flat surface's at normal incidence, and the colour is that of its mirror reflection in daylight. They and ε are means over polarisations. The film is free-standing and has that mean ε, and the sunlight is AM1.5G. The sphere is far smaller than the wavelength, and a value for a range is a mean over photon energy. The dip is the lowest clear local minimum from 390 to 750 nm, and its place is only rough.", "These are the figures of the magnetic order that is given, and can change much with that order. The plasma energy and colour can be far off if the moments are false.", "The lowest plasmon is taken as the first energy at which ε₁ rises through zero with an ε₂ under 2, or under 5 if that zero is sharp. The strongest peak of energy loss can lie far higher.", "The remaining notes are on the crystal's structure and ground state.", "Without a U, r²SCAN can turn an insulating oxide or halide with moments into a metal.", "The magnetic orders were compared without spin–orbit coupling, which is strong on Ir, and can change which is lowest.", "r²SCAN can give a metal moments that are too large, or that the real one lacks, and can choose the wrong order."], "caution": "Some of these results are doubtful; see the notes after them.", "values": {"unscreened_plasma_energy_of_free_electrons_eV": 2.68, "least_unscreened_plasma_energy_over_polarisations_eV": 0.18, "polarisation_of_plasmon_and_onset": "across c", "lowest_plasmon_eV": 1.35, "interband_onset_eV": null, "width_of_clear_window_above_plasmon_eV": 0.79, "reflectance_percent": {"450 nm": 22, "550 nm": 19, "633 nm": 13, "650 nm": 13}, "permittivity_at_633_nm": {"ε1": 4.6, "ε2": 0.6}, "dip_in_reflectance": {"wavelength_nm": 400, "reflectance_percent": 13}, "interband_ε2": {"0.5 eV": 5.8, "0.75 eV": 5.3, "1 eV": 0.15, "1.25 eV": 0.3, "1.5 eV": 0.39, "2 eV": 0.52, "3 eV": 2.7, "5 eV": 2.7}, "colour_CIELAB": {"L*": 49, "a*": -6, "b*": -7, "C*": 9}, "sunlight_absorbed_by_an_opaque_piece_percent": 72, "daylight_through_a_10_nm_film_percent": 81, "width_of_hyperbolic_range_eV": 0.28, "absorption_of_a_small_sphere_in_water_um2_per_um3": {"400 to 700 nm": 8.0, "700 to 1350 nm": 15}, "mean_interband_ε2_from_800_to_2500_nm": 2.8}, "structure": {"cell": {"a": 4.014, "c": 21.484}, "sites": [["Ba", "2a", 0, 0, 0], ["Ba", "4e", 0, 0, 0.1842], ["Ir", "4e", 0, 0, 0.4037], ["O", "2b", 0, 0, 0.5], ["O", "4e", 0, 0, 0.3095], ["O", "8g", 0, 0.5, 0.0958]], "relaxed_in": "r²SCAN", "starting_structure": "a calculated one from the Alexandria database"}, "ground_state": {"method": "r²SCAN", "program": "dft", "energy_above_hull_meV_per_atom": 55, "magnetic_order": "antiferromagnetic"}, "notes_on_the_results": {"notes": ["The free electrons' plasma energy is 2.68 eV (3.3 across c and 0.2 along c). The plasmon is given for light polarised across c, where the crystal conducts best. With the transitions between bands, the lowest plasmon lies at 1.35 eV, where that polarisation's ε₁ rises through zero and ε₂, with the free electrons' part, is 0.90. By axis, the lowest plasmons are: 1.35 eV across c and 0.96 eV along c.", "Up to 8 eV, the mean ε₂ of the transitions between bands has local peaks of 13 at 0.6 eV, 4.2 at 2.8 eV, 3.0 at 3.6 eV and 12 at 6.0 eV. For light polarised across c, the ε₂ of the transitions between bands is already over 1 at 0.3 eV, the lowest energy that is looked at, so no onset is given. But it falls under 1 higher up. Counting only energies below 5 eV, it stays there longest from 0.76 eV, and that stretch ends at 2.14 eV. It stays under 1 from the plasmon up to 2.14 eV, which is a clear window of 0.79 eV.", "At 633 nm, depending on the polarisation, it reflects 11% across c and 19% along c, a contrast of 9 points by the unrounded values.", "Between 0.5 and 5 eV, a small sphere of it in water absorbs with its most prominent peak at 1.09 eV, where its cross-section for each volume is 80 μm² per μm³ and ε is −3.4 + 0.97i for the polarisation that absorbs most. The sphere's plasmon needs ε₁ near −3.5 and a small ε₂.", "From 0.97 eV to 1.25 eV the crystal is hyperbolic: ε₁ is negative for one polarisation and positive for another, and in both larger in size than ε₂. The loss matters least at 1.00 eV, where ε is −5.4 + 1.2i across c and 1.1 + 0.20i along c. Its lower end is set by the positive ε₁, and just beyond it ε is 0.16 + 0.21i along c. Its upper end is set by the negative ε₁, and just beyond it ε is −0.86 + 0.90i across c. The next widest such range is from 0.30 to 0.56 eV.", "Along the direction that has next to no free electrons, ε₁ is negative near 0.8 eV, just above a strong transition between bands. Local fields would move that resonance up, and its lifetime, which the smearing here gives no far tail, would weaken it. So a contrast, a colour or a hyperbolic range that rests on it is unreliable.", "The remaining notes are on the crystal's structure and ground state.", "Spin–orbit coupling takes the ground state's largest spin moment from 0.34 to 0.13 μB."]}, "run_times": {"this_property": ["r²SCAN single point with independent-particle optics (12 atoms, 576 k-points, 79 empty bands, spin-polarised): 32 min on 16 vCPUs (AMD EPYC)."]}}